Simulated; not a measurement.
{"material": "amorphous W₅₃Y₄₇", "family": "amorphous metals", "design": {"base": "W", "second": "Y", "second_percent": 47, "third": null, "third_percent": 0, "fourth": null, "fourth_percent": 0}, "nominal_atomic_percent": {"W": 53.0, "Y": 47.0}, "method": "One cell of this glass, which learned potentials quenched from the melt and DFT then relaxed. One cell's values scatter about the glass's. So fast a quench leaves more disorder than a real glass has, and the composition may really crystallise or unmix. VASP then calculated the cells in r²SCAN at one k-point, without spin. A cell counts as relaxed if no force is over 0.15 eV/Å. For the moduli, our DFT code relaxed the atoms of this cell further, to a tolerance of 0.01 eV/Å, in r²SCAN at one k-point, at VASP's volume and with spin treated as in VASP. No atom moved by more than 0.14 Å. Our DFT code then relaxed the atoms again under each of six strains, at ±1%. A cell gives no moduli if an atom then moves by over 0.15 Å. One k-point is coarse for a metal, so a finer mesh could move the moduli either way. The moduli are Voigt's averages, an upper bound. Neighbours are counted within the mean of their solid-angle shells, and their means are over the atoms. The mean bond length is over all those pairs. The check against measurements used each kind of bond's median instead, and not this mean. The formation energy is from the elements' crystals and molecules, whose runs had their own cutoff and k-meshes, with no correction.", "check_against_measurements": {"summary": "Against measurements on amorphous metals, this method's mean error, and its root-mean-square error in a change, were: density 3% high and 9% (31 cases); Young's modulus 9% low and 17% (58 cases, and 2 with no value). Over amorphous materials of all sorts, they were 1% high and 2% for 50 bond lengths, and 1% high and 13% for 53 coordination numbers. No formation energy or thermal conductivity was compared. Magnetisations were compared almost only for alloys rich in Fe, Co and Ni. The spins start parallel, so a dilute alloy can keep a moment here and really be no ferromagnet, as Co₄₅Y₅₅ did, with 0.12 T. Moduli for which DFT relaxed the atoms under strain, as here, weren't compared with measurements. In those that were, a learned potential proposed how the atoms shift, which relaxes them less fully, and so gives stiffer values. So this record's method is probably further below measured moduli, on average, than that comparison shows.", "properties": {"density": {"bar": "missed, with an error in a change of 9%, against a bar of 5.5% and 80% for predicting no change", "least_change_taken_as_resolved": "10%"}, "Young's modulus": {"bar": "unchecked", "least_change_taken_as_resolved": "22%"}}}, "caution": "Some of these results are doubtful; see the notes after them.", "atoms_in_the_cell": {"W": 52, "Y": 46}, "density_g_per_cm3": 9.819, "youngs_modulus_gpa": 64.535, "mean_coordination": 12.367, "mean_bond_length_angstrom": 3.245, "formation_energy_ev_per_atom": 0.433, "bulk_modulus_gpa": 75.593, "shear_modulus_gpa": 23.766, "failures": [], "structure_from_the_learned_potential": {"cubic_cell_side_angstrom": 13.227, "positions_angstrom": {"W": [[12.541, 2.038, 12.678], [11.723, 5.181, 2.731], [8.548, 4.5, 7.076], [6.109, 7.427, 0.169], [9.432, 3.341, 9.129], [1.059, 5.844, 1.933], [0.334, 3.222, 1.834], [7.097, 3.732, 4.842], [1.188, 10.259, 0.792], [12.965, 12.202, 9.178], [0.96, 9.263, 5.017], [6.068, 5.845, 5.825], [2.748, 7.406, 10.486], [0.621, 10.217, 7.814], [3.863, 0.142, 5.327], [9.485, 3.761, 3.65], [3.915, 0.6, 2.876], [12.171, 3.905, 10.494], [6.191, 1.264, 4.686], [2.79, 3.959, 2.567], [4.892, 5.13, 3.56], [10.862, 2.723, 1.572], [12.15, 4.618, 13.091], [4.956, 8.508, 11.357], [7.913, 3.144, 1.37], [7.499, 5.176, 12.788], [1.935, 8.372, 2.403], [7.658, 7.424, 10.745], [7.3, 6.555, 8.06], [10.169, 5.801, 11.549], [2.156, 11.984, 6.819], [2.276, 12.203, 9.459], [12.92, 7.284, 3.901], [12.83, 9.919, 3.01], [7.798, 4.912, 10.083], [10.567, 11.307, 10.429], [2.341, 7.859, 12.956], [8.856, 7.697, 0.001], [10.365, 8.469, 11.152], [12.008, 12.852, 11.846], [8.42, 1.485, 3.244], [2.901, 12.25, 0.668], [11.427, 9.512, 8.802], [5.148, 4.445, 0.769], [0.614, 1.78, 10.512], [1.431, 12.781, 11.889], [2.953, 10.171, 11.736], [5.56, 2.697, 2.595], [2.899, 9.669, 9.208], [8.946, 9.101, 9.013], [9.832, 5.292, 0.972], [3.806, 6.541, 1.563]], "Y": [[7.403, 6.049, 2.569], [3.494, 1.827, 10.078], [8.801, 1.541, 6.356], [5.133, 8.263, 3.714], [1.155, 1.39, 7.527], [7.76, 10.21, 11.89], [9.279, 11.581, 7.472], [5.089, 12.919, 7.801], [11.738, 3.75, 7.342], [4.517, 9.897, 1.015], [7.711, 8.639, 5.88], [6.293, 11.667, 4.639], [4.925, 5.434, 11.135], [4.792, 12.223, 11.342], [2.493, 11.28, 3.566], [3.914, 3.258, 5.646], [12.563, 12.111, 5.833], [0.5, 7.308, 7.306], [6.171, 3.291, 8.051], [11.107, 1.094, 9.311], [10.076, 6.096, 5.29], [10.149, 8.041, 2.853], [0.169, 9.941, 11.036], [6.331, 2.497, 11.948], [6.143, 9.707, 8.846], [1.897, 4.657, 12.427], [1.675, 4.474, 8.909], [13.052, 6.786, 10.653], [9.929, 11.896, 3.676], [11.229, 9.166, 5.866], [9.507, 0.176, 0.406], [13.097, 13.057, 1.568], [10.982, 10.443, 0.337], [4.283, 6.716, 8.064], [11.521, 1.753, 4.274], [2.637, 6.559, 4.737], [1.473, 1.374, 4.136], [12.334, 7.593, 0.573], [7.75, 9.873, 2.007], [7.979, 0.119, 10.039], [10.313, 6.469, 8.659], [2.896, 1.855, 0.329], [3.8, 9.704, 6.365], [9.634, 2.894, 11.988], [6.32, 0.003, 1.373], [0.422, 4.411, 4.763]]}}, "structure_relaxed_by_dft": {"cubic_cell_side_angstrom": 13.216, "positions_angstrom": {"W": [[12.558, 2.038, 12.734], [11.717, 5.098, 2.607], [8.504, 4.483, 7.11], [6.042, 7.412, 0.017], [9.395, 3.172, 9.032], [1.099, 5.843, 1.937], [0.328, 3.123, 1.878], [7.077, 3.774, 4.93], [1.327, 10.37, 0.67], [13.01, 12.092, 9.224], [1.037, 9.545, 5.204], [6.042, 5.909, 5.865], [2.593, 7.392, 10.358], [0.703, 10.115, 7.833], [3.823, 0.228, 5.348], [9.389, 3.699, 3.57], [3.587, 1.256, 2.991], [12.164, 3.832, 10.46], [6.038, 1.402, 4.756], [2.737, 3.901, 2.655], [4.938, 5.187, 3.577], [10.842, 2.744, 1.521], [12.089, 4.609, 12.999], [4.849, 8.485, 11.183], [7.931, 3.116, 1.321], [7.406, 5.181, 12.772], [1.941, 8.408, 2.256], [7.547, 7.389, 10.77], [7.229, 6.462, 8.163], [10.058, 5.859, 11.564], [2.125, 11.927, 6.68], [2.374, 12.13, 9.358], [12.943, 7.292, 3.77], [12.974, 9.754, 3.059], [7.866, 4.833, 10.088], [10.684, 11.283, 10.391], [2.51, 7.832, 12.87], [8.784, 7.71, 0.037], [10.279, 8.507, 11.143], [12.126, 12.756, 11.973], [8.283, 1.409, 3.293], [2.947, 12.377, 0.7], [11.383, 9.551, 8.699], [5.068, 4.438, 0.718], [0.635, 1.783, 10.591], [1.579, 12.698, 11.788], [2.847, 10.175, 11.713], [5.612, 2.79, 2.625], [3.042, 9.622, 9.198], [8.899, 8.953, 9.043], [9.777, 5.322, 0.929], [3.85, 6.528, 1.584]], "Y": [[7.363, 6.049, 2.531], [3.522, 1.742, 10.085], [8.764, 1.529, 6.331], [5.289, 8.319, 3.677], [1.171, 1.29, 7.647], [7.765, 10.26, 11.825], [9.313, 11.556, 7.529], [5.134, 12.828, 7.851], [11.746, 3.68, 7.342], [4.591, 9.911, 0.887], [7.864, 8.598, 5.97], [6.426, 11.746, 4.751], [4.887, 5.407, 11.016], [4.852, 12.193, 11.408], [2.74, 11.3, 3.483], [3.721, 3.391, 5.722], [12.488, 12.085, 5.933], [0.613, 7.204, 7.321], [6.133, 3.194, 8.07], [11.111, 1.016, 9.422], [10.063, 5.99, 5.18], [10.154, 8.107, 2.885], [0.147, 9.806, 11.02], [6.299, 2.434, 12.017], [6.25, 9.746, 8.792], [1.862, 4.764, 12.402], [1.686, 4.402, 8.921], [12.92, 6.653, 10.585], [9.942, 11.87, 3.687], [11.387, 8.991, 5.883], [9.44, 0.176, 0.442], [13.191, 13.035, 1.628], [11.012, 10.429, 0.373], [4.156, 6.681, 7.985], [11.394, 1.738, 4.212], [2.683, 6.652, 4.677], [1.243, 1.346, 4.409], [12.378, 7.559, 0.5], [7.787, 10.007, 1.918], [7.967, 0.184, 10.006], [10.295, 6.395, 8.624], [2.817, 1.968, 0.197], [3.95, 9.745, 6.347], [9.591, 2.924, 11.953], [6.042, 0.021, 1.518], [0.341, 4.5, 4.78]]}}, "notes_on_the_results": {"known_limit": "A later test found that the cells of amorphous W₅₃Y₄₇ have partly unmixed. On average, W is 68% of the atoms in a cell's richer half and 33% in the other, where a random mix would give about 61% and 45%. The means over the cells may therefore depend on their size, and needn't be a uniform film's."}, "run_times": ["melt and quench on the learned potential PET-MAD-S 1.6, 6 runs (98 to 102 atoms): 3,954 to 7,108 s each on 4 vCPUs (AMD EPYC, Intel Xeon).", "tight r²SCAN relaxation in our DFT code, 6 runs (98 to 102 atoms): 46 to 120 s each on 16 vCPUs (AMD EPYC, Intel Xeon).", "r²SCAN relaxations in our DFT code at a strain of each sign, 26 runs (98 to 102 atoms): 58 to 174 s each on 16 vCPUs (AMD EPYC, Intel Xeon)."]}